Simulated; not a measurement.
{"formula": "Ca2FeRhO6", "space_group": "P-1", "property": "magnetic ground state among collinear orders", "method": {"name": "r²SCAN", "program": "dft", "known_error": "On oxides and halides that come out as metals without a U in our tests, it told rightly whether a magnet has a net moment or is an antiferromagnet in 25 of 44, and gave moments to 32 of 38 that have no magnetic order. Its competing phases and elements may have used any of our builds. Put on one zero, their energies agreed within 0.13 meV per atom in nine of ten, but about one magnetic run in fifty ended in another state."}, "notes": ["The moments are spins alone, and a site's is that within a sphere whose radius is about 0.4 of its atom's shortest bond. That holds only a third to three quarters of a 4d or 5d ion's spin.", "A label such as Fe2 counts that element's sites, in the structure's order.", "In our tests r²SCAN made most magnetic metals' net moments too large, a few by over half. A weak moment can be several times too large, and even a large one may not be real.", "Without a U, r²SCAN can turn an insulating oxide or halide with moments into a metal."], "caution": "Some of these results are doubtful; see the notes after them.", "structure": {"cell": {"a": 5.351, "b": 5.4, "c": 9.285, "alpha": 74.02, "beta": 73.58, "gamma": 61.05}, "sites": [["Ca", "2i", 0.1319, 0.1226, 0.6137], ["Ca", "2i", 0.3566, 0.3963, 0.8642], ["Fe", "1a", 0, 0, 0], ["Fe", "1h", 0.5, 0.5, 0.5], ["Rh", "2i", 0.2598, 0.2435, 0.2434], ["O", "2i", 0.1188, 0.5844, 0.0908], ["O", "2i", 0.1339, 0.6611, 0.6451], ["O", "2i", 0.2312, 0.0232, 0.1108], ["O", "2i", 0.2967, 0.4522, 0.3716], ["O", "2i", 0.3182, 0.871, 0.8427], ["O", "2i", 0.4041, 0.8905, 0.3914]], "relaxed_in": "r²SCAN", "starting_structure": "a calculated one from the Alexandria database"}, "values": {"magnetic_order": "ferrimagnetic", "kind_of_order_is_decided_in_this_method": false, "net_moment_μB_per_formula_unit": 2.0, "magnetisation_T": 0.21, "site_moments_μB": {"Fe2": 3.69, "Fe1": -3.1, "Rh": 0.75, "O2": 0.19, "O1": 0.11, "O6": 0.19, "O4": 0.19}, "spin_polarisation_at_fermi_level_percent": -99, "whole_band_gap_of_the_insulating_spin_eV": 0.91, "list_of_orders_from_another_structure_or_filling": [{"order": "the ground state's order (spins opposed in half of the Fe–Rh pairs at 3.83 Å, all of the Fe–Fe pairs at 5.37 Å and none of the Rh–Rh pairs at 5.37 Å)", "energy_meV_per_magnetic_atom": -28}, {"order": "spins opposed in half of the Fe–Rh pairs at 3.83 Å, 1/3 of the Fe–Fe pairs at 5.37 Å and 1/3 of the Rh–Rh pairs at 5.37 Å", "energy_meV_per_magnetic_atom": -27}, {"order": "spins opposed in half of the Fe–Rh pairs at 3.83 Å, all of the Fe–Fe pairs at 5.37 Å and all of the Rh–Rh pairs at 5.37 Å", "energy_meV_per_magnetic_atom": -21}, {"order": "parallel spins (1.0 μB on Rh)", "energy_meV_per_magnetic_atom": 0}, {"order": "Fe opposed to Rh (spins opposed in all of the Fe–Rh pairs at 3.83 Å, none of the Fe–Fe pairs at 5.37 Å and none of the Rh–Rh pairs at 5.37 Å)", "energy_meV_per_magnetic_atom": 12.1}]}, "ground_state": {"method": "r²SCAN", "program": "dft", "energy_above_hull_meV_per_atom": 55}, "notes_on_the_results": {"notes": ["By their coarse meshes of k-points, the list's energies can be several meV off.", "The runs in the list of orders had another structure, spin state or filling of the orbitals than the ground state, so their energies don't measure the coupling of its spins.", "The polarisation is averaged over about 0.1 eV, and is negative since it favours the minority spin.", "The crystal's relaxation began in space group R-3 with 10 atoms in the primitive cell, and didn't keep that symmetry.", "Another structure of this formula, one from Alexandria in space group P2_1/c, lies 17 meV per atom below the crystal.", "The magnetic order is undecided, since the states that were compared may fill their orbitals differently. The values are for the one that ends lowest. Spins are opposed in all of the Fe1–Rh pairs at 3.74 Å and in none of the Fe2–Rh pairs at 3.81 Å. The pairs that O bridges at over 140° are Fe–O–Rh at 3.74 Å (147 to 150°), all opposed; Fe–O–Rh at 3.81 Å (154°), all parallel; and Fe–O–Rh at 3.87 Å (155 to 162°), 1/3 opposed.", "This is the lowest state found from 12 collinear starts. The list's distances and energies, per Fe or Rh atom, are from rougher runs with fewer k-points, on the structure to which parallel spins first relaxed. With the two compared states relaxed and with the full k-points, this state lies 37 meV per Fe or Rh atom below parallel spins. The list leaves out further states, from +25 up.", "This order drops a symmetry axis through the Fe and Rh ions, whose partly filled d level can then take a filling of its orbitals that parallel spins may have missed. So its difference from parallel spins may not be a coupling of the spins, and the order is in doubt.", "Parallel spins gain 36 meV per Fe or Rh atom on leaving the crystal's symmetry, under which the electrons share a degenerate level's orbitals equally. That comes from filling some of those orbitals rather than others, together with the distortion, and mostly from the filling if the atoms hardly move. The comparison of the orders allows for it.", "It is a half-metal, with its gap in the majority spin.", "The ground state leaves out spin–orbit coupling, which is strong on Rh, and can change or remove the moments, and with them the order and any gap."]}}